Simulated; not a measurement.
{"formula": "Ca2Ni4SnAs3", "space_group": "P-4m2", "property": "relaxed structure and formation energy", "method": {"name": "r²SCAN", "program": "dft", "known_error": "On compounds other than oxides and halides in our tests, it missed measured formation enthalpies by 0.06 eV per atom and volumes by 1.6% on average. Its competing phases and elements may have used any of our builds. Put on one zero, their energies agreed within 0.13 meV per atom in nine of ten, but about one magnetic run in fifty ended in another state."}, "notes": ["A learned potential took the relaxation's first steps, and DFT finished it. No distortion of lower symmetry was looked for, except any that an order of spins or orbitals brings, so the crystal may be unstable against one.", "The values with spin–orbit coupling rest on a further run, with no atom moved. All the others leave it out.", "The hull is built from a list of measured and predicted phases of these elements, in the same method. Most of those were relaxed by a learned potential and then loosely by DFT, which in a few left the potential's cell as it was.", "In our tests the cohesive energies of 22 transition metals missed by 0.4 eV per atom on average, and a compound carries its elements' errors in proportion.", "The states at the Fermi level are averaged over about 0.1 eV.", "A label such as Ni1 counts that element's sites, in the structure's order.", "Our list of phases has no other structure of this formula, so none was compared.", "r²SCAN puts grey tin, the reference for Sn, about 0.1 eV per atom too far below white tin, the metal (against the real difference in Mehl et al., arXiv:2010.07168). So a metal's formation energy can be about 0.1 eV too high for each Sn atom, as our fit to measured intermetallics also finds, with a wide scatter. That changes its energy above the hull only where elemental Sn is a competing phase."], "structure": {"cell": {"a": 4.131, "c": 9.912}, "sites": [["Ca", "2g", 0, 0.5, 0.2349], ["Ni", "1a", 0, 0, 0], ["Ni", "1b", 0.5, 0.5, 0], ["Ni", "2g", 0, 0.5, 0.6402], ["Sn", "1c", 0.5, 0.5, 0.5], ["As", "1d", 0, 0, 0.5], ["As", "2g", 0, 0.5, 0.8751]], "relaxed_in": "r²SCAN", "before_relaxation": {"source": "a calculated one from the Alexandria database", "space_group": "P-4m2", "cell": {"a": 4.165, "c": 10.039}, "sites": [["Ca", "2g", 0, 0.5, 0.2339], ["Ni", "1a", 0, 0, 0], ["Ni", "1b", 0.5, 0.5, 0], ["Ni", "2g", 0, 0.5, 0.642], ["Sn", "1c", 0.5, 0.5, 0.5], ["As", "1d", 0, 0, 0.5], ["As", "2g", 0, 0.5, 0.8752]]}}, "values": {"formation_energy_eV_per_atom": -0.626, "energy_above_hull_meV_per_atom": 59, "cohesive_energy_eV_per_atom": 4.09, "band_gap_eV": 0.0, "states_at_fermi_level_per_eV_per_atom": 0.58, "unenhanced_sommerfeld_coefficient_mJ_per_K2_per_mol_of_atoms": 1.37, "density_g_per_cm3": 6.46, "volume_Å3_per_atom": 16.92, "magnetic_order": "none", "formation_energy_with_spin_orbit_eV_per_atom": -0.625, "band_gap_with_spin_orbit_eV": 0.0, "states_at_fermi_level_with_spin_orbit_per_eV_per_atom": 0.58, "dimensions_of_bonding": 3, "is_polar": false, "nearest_neighbours_Å": {"Ni–As": 2.33, "Ni–Sn": 2.49, "Ca–Ni": 3.11}, "neighbours": {"Ca": "8 Ni (4 at 3.11 and 4 at 3.17 Å), 6 As (4 at 3.12 and 2 at 3.34 Å) and 2 Sn at 3.34 Å [1 more As at 3.57 Å]", "Ni1 and Ni2": "4 As at 2.41 Å, 4 Ni at 2.92 Å and 4 Ca at 3.11 Å [NiAs₄ tetrahedron, angles 105 to 118°]", "Ni3": "3 As (1 at 2.33 and 2 at 2.49 Å), 2 Sn at 2.49 Å and 4 Ca at 3.17 Å", "Sn": "4 Ni at 2.49 Å, 4 As at 2.92 Å and 4 Ca at 3.34 Å", "As1": "4 Ni at 2.49 Å, 4 Sn at 2.92 Å and 4 Ca at 3.34 Å", "As2": "5 Ni (1 at 2.33 and 4 at 2.41 Å) and 4 Ca at 3.12 Å"}, "lowest_mixture_of_other_formulas": [{"formula": "CaNi3As2", "space_group": "C2/m", "share_of_atoms": 0.48, "formation_energy_eV_per_atom": -0.635, "structure_is_from": "Alexandria"}, {"formula": "Ni6Sn5", "space_group": "C2/c", "share_of_atoms": 0.22, "formation_energy_eV_per_atom": -0.226, "structure_is_from": "our own calculations"}, {"formula": "CaAs", "space_group": "P-62m", "share_of_atoms": 0.2, "formation_energy_eV_per_atom": -1.288, "structure_is_from": "the Materials Project"}, {"formula": "CaNi2As2", "space_group": "I4/mmm", "share_of_atoms": 0.1, "formation_energy_eV_per_atom": -0.726, "structure_is_from": "the Materials Project"}], "energy_above_that_mixture_meV_per_atom": 59}, "notes_on_the_results": {"notes": ["Through its 6 As, Ca shares faces with 2 Ca, edges with 2 Ca, 9 Ni and 2 Sn, and corners with 8 Ca (Ca–As–Ca 128 to 139°), 10 Ni and 4 Sn. Through their 4 As, Ni1 and Ni2 each share edges with 4 Ca and 4 Ni, and corners with 8 Ca and 8 Ni (Ni–As–Ni 118 to 121°). Through its 3 As, Ni3 shares edges with 5 Ca and 2 Sn, and corners with 2 Ca, 10 Ni (Ni–As–Ni 108 to 121°) and 4 Sn. Through its 4 As, Sn shares edges with 4 Ca, 4 Ni and 4 Sn, and corners with 8 Ca, 8 Ni and 4 Sn (Sn–As–Sn 180°).", "The formation energy is relative to fcc Ca, ferromagnetic fcc Ni, grey Sn and black As (not its usual form).", "No lower state came from starting with parallel or opposed spins."]}, "run_times": {"relaxation_and_ground_state": ["The learned potential PET-OMat, first guess at the structure, which DFT may not use (10 atoms): 11 s on 4 vCPUs (AMD EPYC).", "r²SCAN single point, 10 runs: from 13 s (10 atoms, 196 k-points, light settings) to 71 s (20 atoms, 98 k-points, spin-polarised, light settings) on 4 vCPUs (AMD EPYC), summing to 4.1 min.", "r²SCAN single point, 2 runs (20 atoms, spin-polarised, light settings): 29 s (108 k-points) and 42 s (128 k-points) on 16 vCPUs (AMD EPYC).", "r²SCAN relaxation (10 atoms, 256 k-points, 4 steps): 12 s on 16 vCPUs (AMD EPYC).", "r²SCAN single point with band energies (10 atoms, 256 k-points, bands at 144 k-points): 15 s on 16 vCPUs (AMD EPYC).", "r²SCAN single point with density of states (10 atoms, 147 k-points, 1,176-point k-mesh for the density of states): 27 s on 4 vCPUs (AMD EPYC).", "r²SCAN+SOC single point with density of states (10 atoms, 147 k-points, 1,176-point k-mesh for the density of states): 41 s on 16 vCPUs (AMD EPYC).", "Together these used 56 vCPU-minutes."]}}